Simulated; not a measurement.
{"material": "amorphous Fe₇₃Co₁₆B₁₁", "nominal_atomic_percent": {"B": 11.0, "Co": 16.0, "Fe": 73.0}, "how_its_cells_were_made": "The learned potential PET-OMat-S 1.0 cooled 4 melts of about 100 atoms (starting temperature 2600 to 3000 K) at 70 to 82 K/ps, with its pressure corrected to DFT's, to 45% of their starting temperature, and then to 300 K in a few ps. VASP, in r²SCAN at one k-point, with collinear spin from a ferromagnetic start, then relaxed each glass's atoms and volume at 0 K. So fast a quench leaves more disorder than a real glass has, and the composition may really crystallise or unmix.", "cell": "Number 4 of 4. One cell's values scatter about the glass's.", "atoms_in_the_cell": {"B": 11, "Co": 17, "Fe": 75}, "structure": {"method": "A learned potential's quench, relaxed in r²SCAN by VASP.", "cubic_cell_side_angstrom": 10.488, "positions_angstrom": {"B": [[5.89, 0.86, 4.75], [8.25, 1.2, 8.31], [9.48, 10.22, 5.69], [4.87, 0.12, 3.57], [3.67, 2.63, 0.22], [5.31, 6.56, 7.26], [1.89, 4.34, 2.33], [0.92, 3.27, 8.91], [6.21, 3.7, 9.55], [3.54, 8.18, 2.19], [6.92, 4.1, 6.62]], "Co": [[9.46, 8.93, 1.03], [1.3, 7.05, 7.78], [4.36, 4.5, 9.95], [10.47, 8.39, 6.29], [9.47, 2.78, 8.71], [5.59, 6.71, 5.1], [2.36, 6.54, 2.12], [6.89, 4.81, 0.67], [5.65, 8.64, 10.13], [9.03, 4.25, 6.75], [6.98, 2.61, 7.86], [2.73, 2.4, 2.09], [9.01, 7.01, 7.86], [2.92, 0.96, 7.32], [1.03, 0.77, 2.53], [7.87, 9.15, 2.86], [2.82, 0.83, 10.05]], "Fe": [[9.17, 0.3, 9.94], [6.63, 8.35, 7.82], [9.14, 3.83, 0.42], [4.94, 6.76, 2.96], [0.35, 2.03, 0.29], [5.25, 4.43, 5.32], [3.93, 7.37, 8.58], [7.22, 6.12, 6.7], [2.38, 4.95, 8.17], [9.09, 1.69, 6.49], [7.02, 2.56, 5.14], [6.71, 0.09, 9.08], [4.42, 9.98, 8.4], [8.66, 5.19, 2.51], [9.2, 0.87, 2.0], [9.9, 7.22, 2.52], [3.26, 10.39, 2.45], [4.9, 2.04, 6.47], [7.95, 4.66, 8.8], [0.97, 10.14, 0.45], [1.36, 7.29, 4.68], [4.09, 10.4, 5.48], [0.03, 3.17, 2.36], [7.27, 10.08, 0.84], [1.61, 3.36, 4.21], [8.06, 0.5, 4.4], [7.6, 4.82, 4.72], [0.68, 1.02, 8.67], [5.39, 9.04, 2.1], [9.93, 9.24, 3.88], [2.54, 6.15, 10.22], [0.06, 5.23, 8.98], [3.18, 5.25, 4.06], [0.93, 5.17, 6.08], [3.29, 8.82, 0.28], [7.14, 7.31, 1.34], [3.11, 3.64, 6.13], [8.08, 8.5, 5.68], [0.88, 2.77, 6.73], [10.34, 8.8, 8.92], [8.76, 9.85, 7.59], [0.79, 7.62, 0.21], [0.4, 5.38, 1.11], [1.69, 9.76, 4.46], [6.33, 6.35, 9.27], [2.87, 2.76, 8.64], [0.55, 5.35, 3.56], [6.63, 0.26, 6.67], [3.56, 8.21, 4.24], [9.63, 3.61, 4.63], [1.43, 8.68, 2.36], [9.45, 6.38, 5.14], [3.39, 6.27, 6.3], [4.74, 6.69, 0.67], [6.02, 4.67, 2.96], [2.52, 1.44, 4.87], [7.51, 7.04, 3.78], [2.09, 9.34, 8.77], [5.05, 2.0, 9.1], [8.92, 6.34, 0.03], [7.82, 2.96, 2.63], [8.05, 8.44, 9.66], [2.49, 8.68, 6.55], [4.58, 2.44, 3.76], [5.1, 4.51, 7.74], [6.12, 9.18, 4.47], [4.83, 8.43, 6.46], [5.57, 2.85, 1.13], [3.9, 4.53, 1.73], [7.53, 2.12, 10.37], [10.42, 1.32, 4.45], [1.94, 3.86, 0.19], [0.83, 0.15, 6.52], [6.47, 1.0, 2.63], [4.92, 0.49, 0.53]]}}, "density": {"method": "The volume that VASP's r²SCAN gave after the learned potential's quench.", "known_error": "Against 31 measured amorphous metals it was 3% high on average, and its root-mean-square error in a change was 9%.", "g_per_cm3": 7.64}}